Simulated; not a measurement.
{"formula": "MnPSe3", "space_group": "R-3", "property": "the gap in a hybrid made for molecules, with unscreened exchange at long range", "method": {"name": "a long-range corrected hybrid, starting from the crystal as relaxed in r²SCAN+rVV10", "program": "dft", "settings": {"hybrid": "LC-wPBE"}, "run_in": "LC-ωPBE", "as_run": ["The DFT code calculated the crystal as relaxed in r²SCAN+rVV10, with no atom moved and in its magnetic order, in LC-ωPBE, which has no exact exchange at short range and 100% at long range, on PBE."], "in_general": "CAM-B3LYP (Yanai et al., 2004) and LC-ωPBE (Vydrov and Scuseria, 2006) lack a crystal's screening. Spin–orbit coupling and zero-point motion are left out. Allowing for those, in our tests CAM-B3LYP's gaps were 1 to 3 eV too wide in semiconductors and main-group oxides, and LC-ωPBE's 4 to 5, reaching 5 and 7 with partly filled d shells. CAM-B3LYP was within about 1 eV in alkali halides and alkaline-earth fluorides. The DFT code gives the levels and the moments. Our own scripts find the band edges, taking levels between the k-mesh's points from a like hybrid of shorter range."}, "notes": ["The DFT code calculated the crystal as relaxed in r²SCAN+rVV10, with no atom moved and in its magnetic order, in LC-ωPBE, which has no exact exchange at short range and 100% at long range, on PBE."], "structure": {"cell": {"a": 6.354, "c": 20.072}, "sites": [["Mn", "6c", 0, 0, 0.1675], ["P", "6c", 0, 0, 0.4446], ["Se", "18f", -0.0009, 0.3351, 0.2512]], "relaxed_in": "r²SCAN+rVV10", "starting_structure": "a calculated one from the Materials Project"}, "values": {"band_gap_by_LC-ωPBE_in_eV": 7.2}, "notes_on_the_results": {"notes": ["Band gap (LC-ωPBE): 7.20 eV, indirect, from a point near k = (0.31, −0.16, 0.21) to a point near k = (0.33, 0.33, 0.1). The least direct gap is 7.23 eV, at a point near k = (0.65, −0.32, 0.59). r²SCAN+rVV10's own gap is 1.58 eV, and its least direct gap is 1.65 eV. Here k is in the reciprocal axes of the conventional cell.", "Moments in LC-ωPBE: Mn 4.50 (4.38 before) μB, with a net moment of 0.00 μB per formula unit."]}, "run_times": {"this_calculation": ["LC-ωPBE single point (10 atoms, 36 k-points, spin-polarised): 95 s on 16 vCPUs (AMD EPYC).", "The DFT code, double-range-separated hybrid single point with band energies (10 atoms, 36 k-points, bands at 5 k-points, spin-polarised): 3.4 min on 16 vCPUs (AMD EPYC).", "Together these used 79 vCPU-minutes."]}}